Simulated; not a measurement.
{"formula": "BaPtIO6", "space_group": "P312", "property": "band gap", "method": {"name": "HSE06, without phonons or spin–orbit coupling", "program": "dft", "known_error": "We have no test on such magnets, and in our tests on 44 magnetic insulators of 3d metals HSE06 missed the measured gap by 0.7 eV on average."}, "notes": ["Whether the gap is direct is judged in the zone of the magnetic cell, which is twice as large as the crystal's primitive cell and folds its bands.", "HSE06 with spin–orbit coupling isn't set up here for magnets.", "Spin–orbit coupling, which is left out, may change this gap.", "The remaining notes are on the crystal's structure and ground state.", "The ground state's two gaps alone don't show whether spin–orbit coupling has inverted the bands.", "r²SCAN can choose the wrong magnetic order, or give one to a crystal that really has none."], "values": {"band_gap_eV": 1.31, "gap_type": "indirect", "least_direct_gap_eV": 1.36, "band_gap_with_spin_orbit_eV": null, "sizes_of_the_largest_moments_within_atomic_spheres_μB": {"O": 0.13}}, "structure": {"cell": {"a": 5.351, "c": 5.828}, "sites": [["Ba", "1a", 0, 0, 0], ["Pt", "1d", "1/3", "2/3", 0.5], ["I", "1f", "2/3", "1/3", 0.5], ["O", "6l", 0.0028, 0.3733, 0.6905]], "relaxed_in": "r²SCAN", "starting_structure": "a calculated one from the Alexandria database"}, "ground_state": {"method": "r²SCAN", "program": "dft", "energy_above_hull_meV_per_atom": 114, "band_gap_eV": 0.53, "band_gap_with_spin_orbit_eV": 0.34, "magnetic_order": "antiferromagnetic"}, "notes_on_the_results": {"notes": ["The remaining notes are on the crystal's structure and ground state.", "Each spin is spread over several atoms or lies between them. The spin density's absolute value adds up to 1.09 μB per formula unit, and the moments within atomic spheres, without their signs, to 0.89. The state that counts as parallel spins has a net moment of 1.00 μB per formula unit."]}, "run_times": {"this_property": ["HSE06 single point with band energies (18 atoms, 32 k-points, bands at 2 k-points, spin-polarised): 1.9 min on 16 vCPUs (Intel Xeon)."]}}